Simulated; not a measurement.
{"formula": "Ba4YSbO8", "space_group": "Cmmm", "property": "spin–orbit splittings at the band edges", "method": {"name": "r²SCAN with spin–orbit coupling", "program": "dft", "known_error": "In our tests on 11 semiconductors with no atom heavier than tellurium, r²SCAN's split-off energies were typically 5% under the measured ones (in Carrier and Wei, arXiv:cond-mat/0403409), while its gaps are usually too narrow, and its spin splittings have had only one test against measurement (Sakano et al., arXiv:1205.3005)."}, "notes": ["The bands, and so the gap, were made self-consistent with spin–orbit coupling, with no atom moved.", "The crystal has an inversion, which with time reversal keeps every level twofold, so no band's spins are split.", "Coordinates of k are in the reciprocal axes of the conventional cell.", "The remaining notes are on the crystal's structure and ground state.", "The gap in r²SCAN is typically 20 to 30% too narrow, by our tests."], "values": {"r²SCAN_gap_without_the_coupling_eV": 3.63, "r²SCAN_gap_with_the_coupling_eV": 3.63, "valence_top_at": "zone-boundary point k = (0, 0, 0.5)", "conduction_bottom_at": "zone-boundary point k = (0, 1, 0)", "valence_spin_splitting_meV": 0, "valence_spin_splitting_coefficient_α_eV_Å": 0, "conduction_spin_splitting_meV": 0, "conduction_spin_splitting_coefficient_α_eV_Å": 0}, "structure": {"cell": {"a": 5.933, "b": 13.514, "c": 5.962}, "sites": [["Ba", "4i", 0, 0.3528, 0], ["Ba", "4j", 0, 0.1482, 0.5], ["Y", "2a", 0, 0, 0], ["Sb", "2c", 0.5, 0, 0.5], ["O", "4i", 0, 0.1661, 0], ["O", "4j", 0, 0.3495, 0.5], ["O", "8o", 0.2616, 0, 0.2672]], "relaxed_in": "r²SCAN", "starting_structure": "a guess, made by putting other elements into another crystal's structure, and relaxing or resizing it with learned potentials"}, "ground_state": {"method": "r²SCAN", "program": "dft", "energy_above_hull_meV_per_atom": 0, "magnetic_order": "none"}, "notes_on_the_results": {"notes": ["Without the coupling, neither edge is a threefold level that lies clear of the other bands, so no split-off energy is given."]}, "run_times": {"this_property": ["r²SCAN+SOC single point with band energies (14 atoms, 36 k-points, with a search for the band edges over many further k-points): 12 s on 16 vCPUs (AMD EPYC)."]}}